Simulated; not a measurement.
{"formula": "Zr2TiPd4Sb4", "space_group": "I-42m", "property": "orbital make-up of the electronic states", "method": {"name": "r²SCAN, with Löwdin's projections of the states", "program": "our DFT code", "known_error": "In our tests on 61 crystals, our DFT code and VASP agreed within 0.05 eV on a centre and 1 point on a share nine times in ten, but another choice of orbitals often changes a share by 10 to 60% of itself, and typically moves a centre by 0.1 eV, or by 0.3 for an early metal's d and 0.7 for a metal's p."}, "notes": ["Our DFT code projects the states on free atoms' orbitals, made orthogonal by Löwdin's method, and our own script averages over energy, so counts and shares are approximate.", "A shell's centre is the mean energy of the middle 80% of its filled states, over all its element's atoms, and its marks are the means around their 10% and 90% points. Its count includes its share of the bonds, so a formally empty shell has one too.", "Energies are from the valence-band top, and states are counted down to −12 eV, or −17 for Zr 4d, Ti 3d, Sb 5s and Sb 5p. A shell may have gaps between its marks, so its centre is a mean and needn't be a level. Weight in a distant band can pull a mark far out, and the centre too.", "The shares of the highest filled and the lowest empty state are means over any states that are degenerate with them. Those within 0.3 eV can differ, since a flatter band nearby can outweigh that state.", "The rest of the states lies in shells that aren't named, such as most elements' outer s, or in no orbital, as between the atoms. Most metals' empty p shells aren't projected on, so their neighbours' counts and shares take in part of that weight.", "These states are calculated without spin–orbit coupling, which would split Sb 5p."], "caution": "The crystal's structure or ground state is in some doubt; see the notes after the results.", "values": {"filled_shells": {"Zr 4d": {"electrons_per_atom": 3.0, "centre_eV": -2.53, "lower_mark_eV": -6.1, "upper_mark_eV": -0.5}, "Ti 3d": {"electrons_per_atom": 2.8, "centre_eV": -1.84, "lower_mark_eV": -4.7, "upper_mark_eV": -0.4}, "Pd 4d": {"electrons_per_atom": 9.2, "centre_eV": -3.91, "lower_mark_eV": -5.0, "upper_mark_eV": -2.3}, "Sb 5s": {"electrons_per_atom": 1.6, "centre_eV": -9.71, "lower_mark_eV": -10.5, "upper_mark_eV": -5.2}, "Sb 5p": {"electrons_per_atom": 3.7, "centre_eV": -2.99, "lower_mark_eV": -5.3, "upper_mark_eV": -0.8}}, "shares_within_0.3_eV_of_the_valence_band_top_percent": {"Zr 4d": 39, "Sb 5p": 29, "Ti 3d": 19, "Pd 4d": 6, "the rest": 6}, "shares_within_0.3_eV_of_the_conduction_band_bottom_percent": {"Ti 3d": 31, "Zr 4d": 28, "Pd 4d": 18, "Sb 5p": 16, "Sb 5s": 1, "the rest": 5}, "shares_of_the_highest_filled_state_percent": {"Sb 5p": 44, "Zr 4d": 42, "Pd 4d": 7, "Ti 3d": 1, "the rest": 6}, "shares_of_the_lowest_empty_state_percent": {"Zr 4d": 34, "Pd 4d": 24, "Sb 5p": 22, "Sb 5s": 11, "the rest": 9}}, "structure": {"cell": {"a": 6.287, "c": 12.426}, "sites": [["Zr", "4d", 0, 0.5, 0.25], ["Ti", "2a", 0, 0, 0], ["Pd", "8i", 0.2336, 0.2336, 0.1255], ["Sb", "4c", 0, 0.5, 0], ["Sb", "4e", 0, 0, 0.2634]], "relaxed_in": "r²SCAN", "starting_structure": "a calculated one from the Open Quantum Materials Database"}, "ground_state": {"method": "r²SCAN", "program": "our DFT code", "energy_above_hull_meV_per_atom": 6, "magnetic_order": "none"}, "notes_on_the_results": {"notes": ["The remaining notes are on the crystal's structure and ground state.", "Without spin–orbit coupling, a narrow gap in r²SCAN of a compound of Sb, Te, Hg or Tl can be too wide as well as too narrow."]}, "run_times": {"this_property": ["Our DFT code, r²SCAN single point with density of states (11 atoms, 5×5×5 k-mesh, 10×10×10 k-mesh for the density of states): 24 s on 16 vCPUs (AMD EPYC)."]}}